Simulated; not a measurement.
{"what": "The least recoil energy that knocks HBr off a surface, as in sputtering and in the ion step of plasma atomic layer etching", "surface": "bare monoclinic HfO₂(-111), then modified (added HBr: 9 in the cell, or 6.9 per nm²)", "kick": "It's given to the group HBr, led by its Br, along the outward normal.", "series": "Other records change the material, its ending, the modifier, its coverage, the kicked atoms or the angle.", "method": "Born–Oppenheimer molecular dynamics in plane-wave PAW DFT, with r²SCAN in VASP, a cutoff of 400 eV and no dipole correction. It has Γ alone, Gaussian smearing of 0.08 eV, whose free energy it follows, and the PAW files Br, H, Hf_pv and O.", "search": "The kicked atoms are given one common velocity, and the rest start still, at 0 K. Velocity Verlet moves them on VASP's forces, with no thermostat and a time step that keeps each move under about 0.1 Å. As bonds stretch, the electrons are solved again from spin-polarised starts, and a lower state is taken. A trial near the threshold then goes back to about where that state became the lower. The energy that it still gains is added to the outward motion of the kicked atoms and their ligands. A trial ends once the leading atom has turned back, or has come clear, with whatever it carries, by 2.5 Å more than the covalent radii's sum and at least 4 Å, or by 0.8 Å less once it's over the whole slab and pulled by under 0.2 eV/Å. One that does neither in 1.6 ps or 700 steps, or that nears the slab's next image, counts as not leaving. One that is clear counts as leaving if it has energy to spare. That is its kinetic energy along the normal, less the binding that remains and the numerical drift of the total energy, of which a hot molecule, or one with atoms that weren't kicked, is charged only its rise's share. The binding comes from the slab and the fragment calculated apart, each neutral and as it stands. Kicks are tried until one that takes it off and one that doesn't lie within 6%. That assumes that a stronger kick never does less, which can fail where the atom runs into others or can take them with it. Where that seemed likely, a weaker kick was tried too.", "limits": "This is one site and one direction, and counts only the first flight. What leaves is taken to be neutral, and the electrons stay in their lowest state that was found. Their total spin is free to change, which a real flight may be too quick for, and would then cost more. There are no vibrations, which would spread the threshold, and no spin–orbit coupling, which would lower it for a heavy open-shell atom. It isn't the ion energy at which sputtering begins, since an ion passes on only part of its energy, and that has to be turned outwards.", "check_against_measurements": "Three thresholds in r²SCAN were checked against electron-beam damage. A threshold's largest part is the energy to free an atom, which was checked by 24 elements' cohesive energies, without zero-point or spin–orbit terms. In r²SCAN those are a mean of 0.36 eV (6%) off, and the differences between elements 0.51 eV (25%), of which 94% have the right sign. The three thresholds meet the marks that were set beforehand, and those differences miss theirs, of 20%. Neither check has a surface of this sort, so it's unchecked.", "slab": "Hf₃₆Br₉H₉O₇₂, over 131 Å². The slab was cut from the bulk crystal, with 3 trilayers, of which the lowest is held. Its back is bare and relaxed. The modified layer is the lowest, in r²SCAN+rVV10 in our DFT code, of those that learned potentials proposed after 25,260 trial structures. A plasma leaves a layer that is less ordered, and often thicker. Its lattice is r²SCAN+rVV10's, from our DFT code. Its free atoms were relaxed in r²SCAN in VASP, to a largest force of 0.02 eV/Å.", "threshold_in_r²SCAN": {"eV": 0.301, "between_eV": [0.2968, 0.3131], "found": "where the spare energy vanishes, by interpolation", "the_Br_leaves_just_above_it_as": "HBr", "ratio_to_the_frozen_removal_energy": 0.83}, "the_kicked_atoms": {"about": "In r²SCAN, before the kick. Bonds are judged by distance, up to 1.25 times the covalent radii's sum, but none is counted between a compound's cations, and only one for an H on a non-metal. Bader's charges scatter by about 0.1 e between like atoms.", "kicked_mass_Da": 80.9, "depth_of_the_Br_under_the_highest_atom_Å": 0.0, "bonds_to_the_rest_Å": "none", "bonds_within_the_group_Å": {"Br–H": [1.46]}, "nearest_contact": "H–Br, at 2.22 Å. With no bond by that rule, it may still be held by its charge or by hydrogen bonds.", "Bader_charges_e": {"the_kicked_Br": -0.26, "the_whole_group": -0.04}, "the_slab's_gap_on_these_k_points_eV": 3.65}, "frozen_removal_energy": {"about": "The energy to take the kicked atoms far away with every atom frozen, theirs and the slab's, as single points on the r²SCAN structure. The slab and the free atoms are each neutral, and each the lowest that a few starting spins led to. The other methods start from r²SCAN's electronic states, and only rVV10 has long-range dispersion. Nothing relaxes, so it's more than a desorption energy.", "eV": {"r²SCAN": 0.36, "r²SCAN+rVV10": 0.48, "PBEsol": 0.43, "RPBE": 0.13, "HSE06": 0.28}, "the_methods": "agree that it costs energy", "spread_eV": 0.35, "spread_%_of_r²SCAN's": 97.0, "moments_in_r²SCAN_μB": {"free HBr": 0, "the slab that is left": 0.0}}, "trials_in_r²SCAN": [{"kick_eV": 0.2968, "outcome": "HBr comes clear, but would fall back", "after_fs": 253, "steps_calculated": 169, "highest_rise_of_the_group's_centre_Å": 1.6, "kinetic_energy_along_the_normal_eV": 0.09, "binding_that_remains_eV": 0.08, "spare_eV": 0.0, "drift_of_the_total_energy_%_of_the_kick": 2.5}, {"kick_eV": 0.3131, "outcome": "HBr leaves", "after_fs": 237, "steps_calculated": 158, "highest_rise_of_the_group's_centre_Å": 1.58, "kinetic_energy_along_the_normal_eV": 0.1, "binding_that_remains_eV": 0.08, "spare_eV": 0.01, "drift_of_the_total_energy_%_of_the_kick": 2.4}, {"kick_eV": 0.4866, "outcome": "HBr leaves", "after_fs": 157, "steps_calculated": 105, "highest_rise_of_the_group's_centre_Å": 1.49, "kinetic_energy_along_the_normal_eV": 0.28, "binding_that_remains_eV": 0.1, "spare_eV": 0.18, "drift_of_the_total_energy_%_of_the_kick": 1.4}, {"kick_eV": 0.811, "outcome": "HBr leaves", "after_fs": 112, "steps_calculated": 75, "highest_rise_of_the_group's_centre_Å": 1.46, "kinetic_energy_along_the_normal_eV": 0.61, "binding_that_remains_eV": 0.1, "spare_eV": 0.5, "drift_of_the_total_energy_%_of_the_kick": 0.9}], "the_slowest_flight_that_left": {"about": "In r²SCAN, after the kick of 0.3131 eV. The rise, the kinetic energy and the pull are along the normal, for the centre of mass of the kicked atoms with any ligands that hung on them, less any that have broken away. Their moment is that within the PAW spheres, which hold only part of it.", "columns": ["fs", "rise_Å", "kinetic_energy_eV", "the_cell's_potential_energy_eV", "pull_back_eV_per_Å", "moment_μB"], "rows": [[61.3, 0.51, 0.25, 0.06, 0.18, 0.0], [131.8, 1.0, 0.17, 0.14, 0.15, 0.0], [220.3, 1.5, 0.11, 0.19, 0.08, 0.0]], "hardest_pull_eV_per_Å": 0.18, "at_a_rise_of_Å": 0.6, "as_HBr_comes_clear": {"angle_from_the_normal_deg": 14, "kinetic_energy_of_its_sideways_motion_eV": 0.01, "kinetic_energy_of_its_rotation_and_vibration_eV": 0.0, "kinetic_energy_of_the_slab_eV": 0.02, "largest_move_of_an_atom_of_the_slab_Å": 0.72}}, "tests_of_the_method": {"The frozen removal energy in r²SCAN on a shifted 2×2 mesh": {"eV": 0.36, "difference_eV": 0.0, "difference_%": 0.0}}, "structure": {"about": "In Å, with atoms counted from 0.", "cell": [[11.87, 0.0, 0.0], [-4.945, 11.033, 0.0], [0.0, 0.0, 26.7]], "symbols": ["O", "O", "O", "O", "O", "O", "O", "O", "O", "Hf", "Hf", "Hf", "O", "O", "O", "Hf", "Hf", "Hf", "Hf", "Hf", "Hf", "O", "O", "O", "Hf", "Hf", "Hf", "O", "O", "O", "O", "O", "O", "O", "O", "O", "O", "O", "O", "Hf", "O", "Hf", "Hf", "O", "Hf", "O", "O", "O", "O", "O", "O", "Hf", "O", "Hf", "Hf", "O", "Hf", "O", "O", "O", "O", "O", "Hf", "O", "Hf", "Hf", "O", "Hf", "O", "O", "O", "O", "O", "O", "Hf", "O", "Hf", "Hf", "O", "Hf", "O", "O", "O", "O", "O", "Hf", "O", "Hf", "Hf", "O", "Hf", "O", "O", "O", "O", "O", "O", "Hf", "O", "Hf", "Hf", "O", "Hf", "O", "O", "O", "H", "Br", "Br", "H", "Br", "Br", "Br", "H", "Br", "O", "H", "O", "H", "Br", "Br", "H", "Br", "H", "H", "H"], "positions": [[-3.286, 10.529, 2.0], [2.319, 6.852, 2.0], [7.924, 3.174, 2.0], [4.985, 4.093, 2.448], [10.59, 0.416, 2.448], [-0.62, 7.771, 2.448], [4.385, 0.5, 2.553], [5.045, 7.855, 2.553], [-1.22, 4.177, 2.553], [-1.768, 9.662, 2.904], [3.837, 5.984, 2.904], [9.442, 2.306, 2.904], [2.559, 4.306, 2.949], [8.164, 0.628, 2.949], [-3.046, 7.983, 2.949], [3.79, 2.556, 3.16], [4.451, 9.911, 3.16], [-1.815, 6.234, 3.16], [0.645, 3.773, 3.445], [6.25, 0.095, 3.445], [6.91, 7.45, 3.445], [1.771, 1.988, 3.136], [2.431, 9.343, 3.136], [8.036, 5.665, 3.136], [0.579, 0.316, 3.425], [1.239, 7.671, 3.425], [6.844, 3.994, 3.425], [5.826, 2.098, 3.943], [6.486, 9.454, 3.943], [0.221, 5.776, 3.943], [0.09, 9.564, 4.154], [5.695, 5.886, 4.154], [-0.571, 2.208, 4.154], [-2.697, 10.416, 4.492], [2.908, 6.738, 4.492], [8.513, 3.06, 4.492], [3.732, 2.895, 5.119], [1.029, 3.846, 5.496], [0.233, 0.279, 5.733], [5.486, 2.034, 6.039], [4.221, 0.422, 6.216], [0.371, 9.611, 6.274], [-2.678, 10.853, 6.446], [-1.559, 9.03, 6.516], [2.792, 3.781, 6.741], [1.786, 1.842, 7.019], [1.618, 5.593, 7.259], [4.506, 2.905, 7.591], [0.465, 10.062, 8.312], [-2.395, 10.914, 8.534], [2.489, 3.721, 8.854], [1.504, 1.663, 9.11], [0.205, 0.135, 9.356], [1.913, 5.639, 9.44], [4.517, 3.132, 9.636], [5.66, 1.382, 9.612], [-0.689, 10.848, 9.794], [-1.519, 8.917, 9.707], [3.277, 1.603, 10.087], [9.338, -0.792, 5.12], [6.639, 0.157, 5.502], [5.837, -3.407, 5.734], [11.087, -1.645, 6.048], [9.827, -3.263, 6.257], [5.97, 5.941, 6.282], [2.927, 7.153, 6.475], [4.045, 5.356, 6.537], [8.403, 0.11, 6.729], [7.408, -1.883, 7.036], [7.253, 1.952, 7.229], [10.101, -0.779, 7.595], [5.978, 6.325, 8.41], [3.238, 7.165, 8.658], [8.014, 0.026, 8.8], [7.094, -1.98, 9.1], [5.819, -3.546, 9.401], [7.596, 1.972, 9.395], [10.102, -0.374, 9.622], [11.302, -2.244, 9.768], [4.97, 7.334, 9.929], [4.007, 5.303, 10.265], [8.859, -1.952, 10.064], [14.93, -4.473, 5.123], [12.233, -3.515, 5.499], [11.437, -7.073, 5.715], [16.688, -5.324, 6.043], [15.434, -6.939, 6.226], [11.59, 2.266, 6.284], [8.534, 3.506, 6.456], [9.661, 1.69, 6.556], [13.996, -3.576, 6.747], [12.946, -5.53, 7.027], [12.844, -1.771, 7.252], [15.675, -4.483, 7.6], [11.664, 2.69, 8.366], [8.86, 3.623, 8.615], [13.59, -3.723, 8.853], [12.621, -5.658, 9.111], [11.428, -7.249, 9.468], [13.22, -1.686, 9.406], [15.719, -4.055, 9.618], [16.82, -5.95, 9.668], [10.58, 3.457, 9.887], [9.626, 1.615, 9.988], [14.403, -5.741, 10.307], [6.721, -5.2, 11.586], [5.822, -4.951, 11.945], [6.918, 6.241, 11.521], [-2.937, 10.273, 11.83], [14.371, -5.586, 11.279], [15.838, -3.976, 12.315], [6.066, -1.099, 11.515], [12.572, 2.57, 11.471], [7.393, -4.675, 12.098], [4.694, 3.198, 12.379], [-4.419, 1.938, 11.524], [-5.278, 2.221, 11.933], [-1.668, -0.464, 11.825], [-1.157, 0.037, 12.492], [9.677, 3.575, 12.746], [11.25, 0.882, 14.689], [10.661, 2.04, 14.016], [4.109, 7.572, 12.615], [-3.677, 2.321, 12.072], [-2.011, -1.279, 12.252], [4.106, 5.097, 11.225]], "held_atoms": [0, 1, 2, 3, 4, 5, 6, 7, 8, 9, 10, 11, 12, 13, 14, 15, 16, 17, 18, 19, 20, 21, 22, 23, 24, 25, 26, 27, 28, 29, 30, 31, 32, 33, 34, 35], "kicked_atoms": [120, 121], "direction_of_the_kick": [0, 0, 1], "moves_of_over_0.2_Å_by_the_end_of_the_trial_at_0.3131_eV": {"H 118": [0.56, -0.33, -0.32], "Br 120": [-0.14, 0.08, 1.59], "H 121": [0.1, -0.12, 1.27]}}, "run_times": ["r²SCAN relaxation in VASP (126 atoms): 861 s on 32 vCPUs (AMD EPYC).", "single point in VASP (r²SCAN), 8 runs (124 to 126 atoms): 106 to 521 s each on 32 vCPUs (AMD EPYC, Intel Xeon).", "single points of a free atom or molecule in VASP, in several spin states (r²SCAN), 5 runs (2 atoms): 76 to 113 s each on 16 vCPUs (AMD EPYC, Intel Xeon).", "a leg of a r²SCAN trajectory in VASP, 6 runs (126 atoms): 1,399 to 4,581 s each on 32 vCPUs (AMD EPYC, Intel Xeon).", "single points in VASP (r²SCAN, r²SCAN+rVV10, PBEsol, RPBE), 2 runs (124 to 126 atoms): 289 to 380 s each on 32 vCPUs (AMD EPYC).", "single points of a free atom or molecule in VASP, in several spin states (r²SCAN, r²SCAN+rVV10, PBEsol, RPBE) (2 atoms): 129 s on 16 vCPUs (Intel Xeon).", "r²SCAN single point in VASP, with Bader's charges by critic2 (126 atoms): 216 s on 32 vCPUs (AMD EPYC).", "single points in VASP (r²SCAN, HSE06), 2 runs (124 to 126 atoms): 935 to 2,264 s each on 32 vCPUs (AMD EPYC, Intel Xeon).", "single points of a free atom or molecule in VASP, in several spin states (r²SCAN, HSE06) (2 atoms): 135 s on 16 vCPUs (AMD EPYC)."]}